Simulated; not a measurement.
{"formula": "KBaIrH6", "space_group": "F-43m", "property": "Bader charges", "method": {"name": "r²SCAN, with Bader's analysis of the density", "program": "our DFT code", "known_error": "In our tests on over 100 crystals, our DFT code's and VASP's mean charges of an element differed by 0.01 e in the median, and by about 0.3 e at most, in perchlorates, where our DFT code's match a calculation with all the electrons."}, "notes": ["A Bader charge is not an oxidation state: in a salt it's usually smaller, and in an alloy it also counts how the atoms share the space.", "Our own script averages the atoms' charges, and gives any maximum of the density on a bond between two like atoms of a non-metal or metalloid to those atoms.", "The values leave out spin–orbit coupling.", "The remaining notes are on the crystal's structure and ground state.", "The gap in r²SCAN is typically 20 to 30% too narrow, by our tests.", "With spin–orbit coupling a gap in r²SCAN is usually too narrow, so it needn't be nearer the real one than the gap without."], "structure": {"cell": {"a": 8.016}, "sites": [["K", "4a", 0, 0, 0], ["Ba", "4b", 0.5, 0.5, 0.5], ["Ir", "4c", 0.25, 0.25, 0.25], ["H", "24g", 0.0408, 0.25, 0.25]], "relaxed_in": "r²SCAN", "starting_structure": "a calculated one, made by putting other elements into a structure from the Materials Project or the Crystallography Open Database and relaxing it with the learned potential PET-OMat"}, "values": {"mean_charges_e": {"K": 0.81, "Ba": 1.52, "Ir": 0.06, "H": -0.4}, "mean_basin_volumes_Å3": {"K": 20.0, "Ba": 27.5, "Ir": 19.6, "H": 10.2}}, "ground_state": {"method": "r²SCAN", "program": "our DFT code", "energy_above_hull_meV_per_atom": 0, "magnetic_order": "none"}, "run_times": {"this_property": ["Our DFT code, r²SCAN single point with Bader charges (9 atoms, 7×7×7 k-mesh): 11 s on 4 vCPUs (Intel Xeon)."]}}